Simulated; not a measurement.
{"formula": "CrTaSe5", "space_group": "P2_1/m", "property": "band gap", "method": {"name": "HSE06, without phonons or spin–orbit coupling", "program": "dft", "known_error": "In our tests HSE06 left no gap in two magnets that are measured to have one of about 1 eV or more."}, "notes": ["The calculation keeps the crystal's symmetry, so it could miss a gap that needs orbitals or charges to order, or atoms to pair.", "The remaining notes are on the crystal's structure and ground state.", "Without a U, r²SCAN+rVV10 can turn an insulating sulfide or selenide with moments into a metal, as r²SCAN did GaV₄S₈ in our tests, though most such metals had no gap in HSE06 either.", "r²SCAN+rVV10 can give a metal moments that are too large, or that the real one lacks, and can choose the wrong order."], "caution": "The crystal's structure or ground state is in some doubt; see the notes after the results.", "structure": {"cell": {"a": 9.144, "b": 3.545, "c": 10.444, "beta": 116.87}, "sites": [["Cr", "2e", 0.0747, 0.25, 0.3951], ["Ta", "2e", 0.7639, 0.25, 0.8618], ["Se", "2e", 0.0212, 0.25, 0.1346], ["Se", "2e", 0.1384, 0.25, 0.652], ["Se", "2e", 0.3317, 0.25, 0.0012], ["Se", "2e", 0.4744, 0.25, 0.2584], ["Se", "2e", 0.7193, 0.25, 0.5861]], "relaxed_in": "r²SCAN+rVV10", "starting_structure": "a calculated one, made by putting other elements into a structure from the Materials Project or the Crystallography Open Database and relaxing it with the learned potential PET-OMat"}, "values": {"band_gap_eV": 0.0}, "ground_state": {"method": "r²SCAN+rVV10", "program": "dft", "energy_above_hull_meV_per_atom": 0, "band_gap_eV": 0.0, "band_gap_with_spin_orbit_eV": 0.0, "magnetic_order": "ferromagnetic", "kind_of_order_is_decided_in_this_method": false}, "notes_on_the_results": {"notes": ["The valence and conduction bands overlap, by at least 0.43 eV.", "Neither spin has a gap at the Fermi level in HSE06.", "The remaining notes are on the crystal's structure and ground state.", "The magnetic order is undecided, since the lowest states are too close to rank with confidence."]}, "run_times": {"this_property": ["HSE06 single point with band energies (14 atoms, 70 k-points, bands at 10 k-points, spin-polarised): 2.7 min on 16 vCPUs (AMD EPYC).", "HSE06 single point with band energies (14 atoms, 70 k-points, bands at 10 k-points, spin-polarised): 2.1 min on 32 vCPUs (AMD EPYC).", "PBEsol+U single point, 6 runs (14 atoms, 12 k-points, spin-polarised): 9 to 16 s each on 4 vCPUs (AMD EPYC), summing to 78 s.", "PBEsol+U search for the lowest filling of the orbitals (14 atoms, 12 k-points, spin-polarised, light settings): 4.1 min on 4 vCPUs (AMD EPYC).", "Together these used 2.2 vCPU-hours."]}}